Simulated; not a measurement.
{"film": "amorphous In–W oxide (In:W = 5:1)", "defect": "one added H", "series": "Added H atoms in amorphous In–W oxide (In:W = 5:1), from site to site", "method": "Plane-wave PAW DFT in our DFT code, at the one k-point (¼, ¼, ¼) and at the film's own fixed lattice. r²SCAN found the structures, with the middle of a smooth cutoff at 330 eV in the searches and then at 540 eV. HSE06, DD-PBE0 and HISS are single points at those structures, at 510 eV. DD-PBE0 has 1/ε∞ = 0.258 of exact exchange, by the film's calculated ε∞, and HISS is a double range-separated hybrid. An even number of electrons was relaxed without spin, and then tested for a lower magnetic state in r²SCAN, but in the hybrids' single points only at saddles with a narrow gap, and where W has about a fifth or more of r²SCAN's highest filled level. \"HSE06, relaxed\" is no single point, but has each structure converged again in HSE06. At each charge DFT relaxed starting structures about the site, and for a full shell that stayed there a learned potential proposed more. The lowest form at the site was taken, which needn't be the lowest in the cell. Where hops were searched, it then settled, step by step, into any lower minimum that it reaches with its electrons kept, either over less than 0.2 eV or, if that minimum is no hop away, by a way no higher than its lowest hop. Values are for the settled form unless they say otherwise. No search was made for single electrons on one or two W ions, which r²SCAN may not hold. H was searched throughout one sphere, of radius 3.5 Å about an O, so its forms lie at different places. At +1 it's a hydroxyl. At −1 it was searched as H⁻ on metal, and separately as a hydroxyl beside two electrons that metals trap within 4.2 Å of the H, and a level takes the lower of those in each method unless it says otherwise. That second search mostly began by drawing two metals together as the O between them made way, or by making room for a lone pair on any Sn, Sb or Ge. It had no learned potential, hops or settling, so how fast its form arises is unknown, and charge 0 wasn't started from it. A hop moves an O or H by over 1.5 Å to another site, or changes what an H is bonded to. It keeps any trapped electrons at every minimum and saddle on its way, and in r²SCAN has a barrier back of at least 0.15 eV. Its barrier is r²SCAN's highest saddle over the start, with no zero-point energy or correction for images. Where it has several, those within 0.1 eV of that one were tested too, and some lower ones, as where its prefactor is large. Its rate adds the waiting time over any of them that lengthens the wait by a quarter or more in some method. An untested one may still be the slowest. A rate is along that one way, and counts no time in any minimum but the start. A hop's end may fall further. A single hop may be undone, so these aren't the activation energies of diffusion. Climbing-image nudged elastic bands (NEBs) ran towards the likeliest neighbouring minima. A saddle was sought at each hump, and any that converged was relaxed down both sides, until saddles, or NEBs with no hump, joined the two ends, or a few rounds had run. The lowest hops found are given, with each sort of end in turn. Rates are from harmonic transition-state theory with quantum modes and no thermal expansion, times Skodje and Truhlar's tunnelling factor for a parabolic barrier. A prefactor is one saddle's rate divided by exp(−barrier/kT), so it includes the zero-point energy, which the barrier leaves out. Every method's rate has r²SCAN's prefactor, in which any other mode within 15 cm⁻¹ of zero counts as 15. The modes are the whole cell's, at the lower cutoff. Structures and charges are r²SCAN's. A metal counts as bonded to O and to H within 2.65 and 2.45 Å for In and 2.55 and 2.25 Å for W. A bond to O is broken or made if it passes that by 0.15 Å on both sides. Coordinates are in Å from the O, the vacant site, the H or the middle of two H.", "film's_making": "The film is modelled by 6 cubic and periodic cells of 165 atoms, with no surface and no hydrogen of their own. They're fully oxidised (In at +3, W at +6), so no cation dopes them, and they have no carriers. A learned potential cooled each from a melt, at 30 K/ps from 1,900 to 700 K, at no pressure. Its cations began mixed at random, and cells so small can't show whether they would separate. r²SCAN relaxed the cells to zero pressure, though a cube keeps a shear stress, mostly of 1 to 2 GPa, and aged them: it put a vacancy (neutral, and +2) or a proton at each O, or a hydride beside each metal atom, relaxed, undid that and relaxed again, and kept forms that were over 0.04 eV lower with no O–O or metal–metal bond. A wider search can still find lower ones. A sputtered or ALD film isn't made so, and its structure may differ.", "known_errors": "A random sample of defects was repeated, across some tens of amorphous oxides of In or Sn with various other cations. At the same structures, 55 r²SCAN barriers differed in VASP by 0.04 eV (root mean square; 5% of their mean). Against the RPA at the same structures, 227 barriers differed by 14% of their mean in r²SCAN, 8% in HSE06, 7% in DD-PBE0 and 18% in HISS (root mean squares). On average r²SCAN's were 7% lower, and HISS's 7% higher. The following tests are of the same methods in amorphous In–Ga–Zn oxides, and not in this film. At 34 sites r²SCAN's search was repeated with twice the effort and another seed. Of their 50 lowest barriers, 37 stayed within 0.05 eV. The rest moved by a median of 24%, and three several-fold, mostly as the defect began in another form. At the full cutoff and with opposite finite differences, 12 hops' r²SCAN prefactors moved by 0.08 of a decade (root mean square; 20%), but the harmonic approximation itself wasn't tested. Converged again in cells eight times as large, in r²SCAN at the lower cutoff, 61 barriers moved by 0.10 eV (root mean square; 12% of their mean), and most where the defect rearranges the film widely. Nine more had saddles whose filled level lay over r²SCAN's conduction edge or within 0.3 eV of it, and at least four of those ionised. Even with their electrons kept at the defect, the nine fell by 25% on average (17% in HSE06 at those structures), and two by over 75%. ", "lab_check": "Nothing that this method gives for defects in this film has been checked against measurements. Against six measured amorphous oxides with Sn or Mg, HSE06's gaps were on average 31% too narrow, and HISS's and DD-PBE0's 12 and 15% off (root mean squares). What follows is of the same method in oxides of In, Ga and Zn alone. We found no measurement of single hops in a film, or of H⁻'s, so only H⁺'s long-range diffusion was tested. For H⁺ in crystalline In₂O₃, HSE06's diffusivity at 450 °C was 6 times the measured one, within our bar of 30 times, but its activation energy was 44% (0.21 eV) too high, which misses our bar of 25%. In amorphous InGaZnO₄, HSE06's diffusivity (a geometric mean of eight cells) was off from four measured ones by a factor of 12 (from the logarithms' root mean square), within the bar of 30, being about 12 times too low at 100 °C and 19 times too high at 400. Its activation energy was 54% (0.44 eV) over the slope through those four, which misses the bar of 25%, and the other methods' were 46 to 68% over. The search was widened after the first comparison, in which HSE06 had a factor of 14 and 61%. The four are from one study, by way of a later paper's figure, of films rich in H whose ratio we took to be 1:1:1, and don't lie on one line: deuterium's slope up to 200 °C is 0.89 eV, and H's from 300 °C is 1.29. In crystalline ZnO, where we set no bar as measured slopes disagree, HSE06's diffusivity at 300 °C was about 85 times two measured ones, which traps may lower. Models of films' anneals and transistors' drift that were built on like calculations have missed their tests against measurements.", "cell": {"atoms": "In50 W10 O105", "side_Å": 13.28, "film's_density_g/cm³": 6.73}, "site": "cell 2, site 68, an O that was chosen at random, apart from its cell's others", "charges": [{"charge": "+1", "start": {"hydrogen_is": "a hydroxyl", "hydrogen": [{"nearest_O_Å": 0.976, "next_O_Å": 1.86, "between_those_O_Å": 2.79, "nearest_O's_metals": "In at 2.19 Å (6 O), In at 2.24 Å (5 O), In at 2.35 Å (6 O)", "Bader_charge_e": 0.61}]}, "search": "15 relaxations at neighbouring places, 22 NEBs and 27 saddles", "hops": [{"hop": "the proton moves to another O", "saddles_on_the_way": 1, "H_moves_Å": [4.01], "film's_change": {"furthest_move": "In by 0.47 Å", "bonds_broken": "1 In–O"}, "saddle": {"its_unstable_mode_moves_most": "H", "hydrogen": [{"nearest_O_Å": 0.967, "next_O_Å": 2.29, "between_those_O_Å": 2.73, "nearest_O's_metals": "W at 2.00 Å (5 O), In at 2.24 Å (6 O)", "Bader_charge_e": 0.59}], "atoms_within_3.5_Å_of_the_moving_H_xyz": "H 0.00 0.00 0.00; O -0.85 -0.46 -0.09; O 0.61 -0.15 2.21; O -0.80 2.02 0.73; W -2.14 0.82 0.75; In -0.27 -2.03 -1.57; O 1.62 -2.03 -0.60; In 2.19 -1.05 1.10; O 2.55 0.98 0.61; O -1.08 1.43 -2.29; In 1.10 1.94 1.87; O 0.10 -0.69 -3.25; O -3.30 -0.84 0.39", "imaginary_wavenumber_cm⁻¹": 202}, "end": {"hydrogen_is": "a hydroxyl", "hydrogen": [{"nearest_O_Å": 0.977, "next_O_Å": 1.83, "between_those_O_Å": 2.71, "nearest_O's_metals": "In at 2.16 Å (6 O), In at 2.19 Å (6 O), W at 2.45 Å (6 O)", "Bader_charge_e": 0.62}]}, "end_over_the_start_eV": {"r²SCAN": 0.1, "HSE06": 0.03, "DD-PBE0": 0.02, "HISS": -0.01, "HSE06, relaxed": 0.0}, "barrier_eV": {"r²SCAN": 0.86, "HSE06": 0.77, "DD-PBE0": 0.77, "HSE06, relaxed": 0.78}, "barrier's_range_across_methods": {"eV": 0.18, "percent_of_their_mean": 24}, "repeats": [{"method": "Exact exchange with RPA correlation in our DFT code, on r²SCAN's orbitals, with a screening cutoff of 200 eV and at the same k-point and structures. The program warns of so coarse a mesh, but in one InGaZnO₄ cell a 2×2×2 one moved a level and two barriers by under 0.01 eV (about 1% of a barrier).", "barrier_eV": 0.76}], "zero-point_change_eV": 0.02, "rates": {"100 °C": {"prefactor_THz": 0.91, "log10_of_the_rate_per_second": {"r²SCAN": 0.4, "HSE06": 1.6, "DD-PBE0": 1.5, "HISS": 2.9, "HSE06, relaxed": 1.5}, "range_in_decades": 2.5, "H's_rate_over_D's": 1.2}, "250 °C": {"prefactor_THz": 1.0, "log10_of_the_rate_per_second": {"r²SCAN": 3.8, "HSE06": 4.6, "DD-PBE0": 4.6, "HISS": 5.5, "HSE06, relaxed": 4.5}, "range_in_decades": 1.8, "H's_rate_over_D's": 1.2}, "400 °C": {"prefactor_THz": 1.1, "log10_of_the_rate_per_second": {"r²SCAN": 5.6, "HSE06": 6.3, "DD-PBE0": 6.3, "HISS": 7.0, "HSE06, relaxed": 6.2}, "range_in_decades": 1.4, "H's_rate_over_D's": 1.2}}}, {"hop": "the proton moves to another O", "saddles_on_the_way": 1, "H_moves_Å": [2.04], "film's_change": {"furthest_move": "O by 0.66 Å", "move_over_0.5_Å": "3 O", "bonds_broken": "2 In–O", "bonds_made": "2 In–O"}, "saddle": {"its_unstable_mode_moves_most": "H", "hydrogen": [{"nearest_O_Å": 0.974, "next_O_Å": 2.27, "between_those_O_Å": 2.77, "nearest_O's_metals": "W at 1.91 Å (5 O)", "Bader_charge_e": 0.61}], "atoms_within_3.5_Å_of_the_moving_H_xyz": "H 0.00 0.00 0.00; O -0.51 0.79 -0.24; O 2.20 0.29 -0.45; O -0.92 -2.07 0.25; W -0.30 1.11 -2.11; O 1.20 0.40 2.50; In -2.24 -1.00 1.50; O -1.69 -0.51 -2.29; O 0.84 0.03 -2.89; In 2.61 -0.68 1.34; In -0.01 2.05 2.28; In -0.91 -2.39 -1.72; O -1.78 0.76 2.51; O 0.69 2.59 -1.85; O -3.42 0.29 0.25", "imaginary_wavenumber_cm⁻¹": 397}, "end": {"hydrogen_is": "a hydroxyl", "hydrogen": [{"nearest_O_Å": 1.008, "next_O_Å": 1.57, "between_those_O_Å": 2.55, "nearest_O's_metals": "In at 2.09 Å (5 O), In at 2.18 Å (5 O), In at 2.39 Å (6 O)", "Bader_charge_e": 0.64}]}, "end_over_the_start_eV": {"r²SCAN": 0.62, "HSE06": 0.66, "HISS": 0.75, "HSE06, relaxed": 0.64}, "barrier_eV": {"r²SCAN": 0.86, "HSE06": 0.77, "DD-PBE0": 0.77, "HSE06, relaxed": 0.78}, "barrier's_range_across_methods": {"eV": 0.19, "percent_of_their_mean": 24}, "zero-point_change_eV": 0.0, "rates": {"100 °C": {"prefactor_THz": 1.5, "log10_of_the_rate_per_second": {"r²SCAN": 0.6, "HSE06": 1.8, "DD-PBE0": 1.8, "HISS": 3.1, "HSE06, relaxed": 1.7}, "range_in_decades": 2.5, "H's_rate_over_D's": 1.6}, "250 °C": {"prefactor_THz": 1.4, "log10_of_the_rate_per_second": {"r²SCAN": 3.9, "HSE06": 4.7, "DD-PBE0": 4.7, "HISS": 5.7, "HSE06, relaxed": 4.7}, "range_in_decades": 1.8, "H's_rate_over_D's": 1.4}, "400 °C": {"prefactor_THz": 1.4, "log10_of_the_rate_per_second": {"r²SCAN": 5.7, "HSE06": 6.4, "DD-PBE0": 6.4, "HISS": 7.1, "HSE06, relaxed": 6.3}, "range_in_decades": 1.4, "H's_rate_over_D's": 1.4}}, "notes": ["In HISS there is little or no barrier back, so the end wouldn't last."]}, {"hop": "the proton moves to another O", "saddles_on_the_way": 2, "H_moves_Å": [3.29], "film's_change": {"furthest_move": "In by 0.42 Å"}, "saddle": {"its_unstable_mode_moves_most": "H", "hydrogen": [{"nearest_O_Å": 0.968, "next_O_Å": 2.19, "between_those_O_Å": 2.88, "nearest_O's_metals": "W at 1.91 Å (5 O)", "Bader_charge_e": 0.59}], "atoms_within_3.5_Å_of_the_moving_H_xyz": "H 0.00 0.00 0.00; O 0.59 0.76 -0.14; O -2.15 0.07 0.43; O -0.50 -0.71 -2.02; W 0.88 0.92 -2.02; O 0.09 -2.35 0.49; In -1.14 -1.26 1.81; O -0.61 0.55 2.71; In -2.39 0.01 -1.60; In 0.26 -2.61 -1.47; In -1.89 1.83 1.52; In 1.15 1.84 2.48; O -0.14 3.06 1.33; O 2.03 -0.24 -2.70; O -0.52 1.69 -2.88; O 3.39 0.13 -0.28; O 1.87 2.38 -1.70", "imaginary_wavenumber_cm⁻¹": 287}, "end": {"hydrogen_is": "a hydroxyl", "hydrogen": [{"nearest_O_Å": 1.015, "next_O_Å": 1.49, "between_those_O_Å": 2.5, "nearest_O's_metals": "In at 2.18 Å (5 O), In at 2.22 Å (5 O), In at 2.36 Å (5 O)", "Bader_charge_e": 0.61}]}, "end_over_the_start_eV": {"r²SCAN": 0.5, "HSE06": 0.44, "DD-PBE0": 0.44, "HISS": 0.4, "HSE06, relaxed": 0.45}, "barrier_eV": {"r²SCAN": 0.92, "HSE06": 0.81, "DD-PBE0": 0.81, "HISS": 0.69, "HSE06, relaxed": 0.8}, "barrier's_range_across_methods": {"eV": 0.22, "percent_of_their_mean": 28}, "zero-point_change_eV": 0.01, "other_saddles_that_slow_it": [{"over_r²SCAN's_highest_eV": {"r²SCAN": -0.06, "HSE06": -0.04, "DD-PBE0": -0.04, "HISS": -0.02}, "imaginary_wavenumber_cm⁻¹": 397, "zero-point_change_eV": 0.0, "prefactor_THz": {"100 °C": 1.5, "250 °C": 1.4, "400 °C": 1.4}}], "rates": {"100 °C": {"prefactor_THz": 1.1, "log10_of_the_rate_per_second": {"r²SCAN": -0.4, "HSE06": 1.0, "DD-PBE0": 1.0, "HISS": 2.5, "HSE06, relaxed": 1.2}, "range_in_decades": 2.9, "H's_rate_over_D's": 1.4}, "250 °C": {"prefactor_THz": 1.2, "log10_of_the_rate_per_second": {"r²SCAN": 3.1, "HSE06": 4.1, "DD-PBE0": 4.1, "HISS": 5.2, "HSE06, relaxed": 4.3}, "range_in_decades": 2.1, "H's_rate_over_D's": 1.3}, "400 °C": {"prefactor_THz": 1.2, "log10_of_the_rate_per_second": {"r²SCAN": 5.1, "HSE06": 5.8, "DD-PBE0": 5.8, "HISS": 6.7, "HSE06, relaxed": 6.0}, "range_in_decades": 1.6, "H's_rate_over_D's": 1.3}}, "notes": ["Its rates, and H's over D's (in r²SCAN), count the other saddle given too, while the barrier and the prefactor beside them are those of r²SCAN's highest alone. A height over it is from single points at both saddles, as the search left them, with spin tested only at a narrow gap. Relaxed HSE06 takes HSE06's."]}]}, {"charge": "−1", "start": {"hydrogen_is": "H on metal", "hydrogen": [{"nearest_O_Å": 2.613, "its_metals": "In at 1.84 Å (4 O), In at 1.98 Å (4 O)", "Bader_charge_e": -0.45}]}, "search": "22 relaxations at neighbouring places, 16 NEBs and 19 saddles", "ionising": "It can give electrons to the conduction band, as it becomes a hydroxyl. In r²SCAN the lowest such way found has its top 1.19 eV over the start. That is only an upper bound, and has no rate, since the band lies well over its true edge at this k-point.", "hops": [{"hop": "H moves among the metals", "saddles_on_the_way": 1, "H_moves_Å": [2.24], "film's_change": {"furthest_move": "In by 1.03 Å", "move_over_0.5_Å": "1 In and 4 O", "bonds_broken": "1 In–O", "bonds_made": "2 In–O"}, "saddle": {"its_unstable_mode_moves_most": "H", "hydrogen": [{"nearest_O_Å": 2.478, "its_metals": "In at 1.92 Å (5 O), In at 2.44 Å (4 O)", "Bader_charge_e": -0.45}], "atoms_within_3.5_Å_of_the_moving_H_xyz": "H 0.00 0.00 0.00; In 0.30 -1.71 -0.83; In -2.37 0.17 -0.54; O -1.21 -0.70 -2.05; O 2.08 0.36 1.31; O -0.98 -2.22 0.96; In 1.91 1.96 -0.48; O 1.54 0.93 -2.18; O -0.93 2.20 -1.51; O 0.57 2.86 0.82; O 1.83 -2.34 0.67; O -2.80 0.16 1.40; In -0.34 0.91 -3.12; In 0.93 1.83 2.56; In -1.71 -1.17 2.62; O 0.01 0.12 3.36", "imaginary_wavenumber_cm⁻¹": 116}, "end": {"hydrogen_is": "H on metal", "hydrogen": [{"nearest_O_Å": 2.34, "its_metals": "In at 1.94 Å (5 O), In at 1.98 Å (4 O)", "Bader_charge_e": -0.45}]}, "end_over_the_start_eV": {"r²SCAN": 0.39, "HSE06": 0.36, "DD-PBE0": 0.36, "HISS": 0.36, "HSE06, relaxed": 0.39}, "barrier_eV": {"r²SCAN": 0.56, "HSE06": 0.56, "DD-PBE0": 0.57, "HISS": 0.6, "HSE06, relaxed": 0.6}, "barrier's_range_across_methods": {"eV": 0.04, "percent_of_their_mean": 7}, "repeats": [{"method": "Exact exchange with RPA correlation in our DFT code, on r²SCAN's orbitals, with a screening cutoff of 200 eV and at the same k-point and structures. The program warns of so coarse a mesh, but in one InGaZnO₄ cell a 2×2×2 one moved a level and two barriers by under 0.01 eV (about 1% of a barrier).", "barrier_eV": 0.59}], "zero-point_change_eV": -0.03, "rates": {"100 °C": {"prefactor_THz": 2.1, "log10_of_the_rate_per_second": {"r²SCAN": 4.7, "HSE06": 4.7, "DD-PBE0": 4.6, "HISS": 4.2, "HSE06, relaxed": 4.2}, "range_in_decades": 0.6, "H's_rate_over_D's": 1.3}, "250 °C": {"prefactor_THz": 1.7, "log10_of_the_rate_per_second": {"r²SCAN": 6.8, "HSE06": 6.8, "DD-PBE0": 6.8, "HISS": 6.4, "HSE06, relaxed": 6.4}, "range_in_decades": 0.4, "H's_rate_over_D's": 1.2}, "400 °C": {"prefactor_THz": 1.5, "log10_of_the_rate_per_second": {"r²SCAN": 8.0, "HSE06": 8.0, "DD-PBE0": 7.9, "HISS": 7.7, "HSE06, relaxed": 7.7}, "range_in_decades": 0.3, "H's_rate_over_D's": 1.2}}}, {"hop": "from H on metal to a hydroxyl", "saddles_on_the_way": 1, "H_moves_Å": [1.81], "film's_change": {"furthest_move": "In by 0.55 Å", "move_over_0.5_Å": "1 In"}, "saddle": {"its_unstable_mode_moves_most": "H", "hydrogen": [{"nearest_O_Å": 1.282, "next_O_Å": 2.64, "between_those_O_Å": 3.31, "nearest_O's_metals": "In at 2.03 Å (4 O), In at 2.14 Å (5 O), In at 2.23 Å (6 O)", "Bader_charge_e": 0.07}], "atoms_within_3.5_Å_of_the_moving_H_xyz": "H 0.00 0.00 0.00; O -1.10 -0.66 -0.02; In 1.69 0.87 0.40; In -0.76 -0.78 -2.01; In 0.13 -2.00 1.26; In -2.12 0.72 1.26; O -0.44 2.51 -0.70; O 1.81 -0.79 1.95; O -0.91 -0.54 2.62; O 0.96 -2.77 -0.54; O 1.43 2.08 2.19; O 2.37 2.35 -0.93", "imaginary_wavenumber_cm⁻¹": 1077}, "end": {"hydrogen_is": "a hydroxyl", "hydrogen": [{"nearest_O_Å": 0.988, "next_O_Å": 2.57, "between_those_O_Å": 2.65, "nearest_O's_metals": "In at 2.21 Å (5 O), In at 2.24 Å (4 O), In at 2.30 Å (6 O)", "Bader_charge_e": 0.44}], "trapped_electrons": {"of_the_highest_filled_level": "In with 4 O has 19% (and gains 0.68 e), In with 4 O has 11% (and gains 0.31 e)", "closest_of_those_metals": "In–In at 3.06 Å, against 4.99 in the perfect film"}}, "end_over_the_start_eV": {"r²SCAN": 0.93, "HSE06": 0.81, "DD-PBE0": 0.82, "HISS": 1.0, "HSE06, relaxed": 0.82}, "barrier_eV": {"r²SCAN": 1.18, "HSE06": 1.16, "DD-PBE0": 1.19, "HISS": 1.38, "HSE06, relaxed": 1.15}, "barrier's_range_across_methods": {"eV": 0.24, "percent_of_their_mean": 19}, "zero-point_change_eV": -0.05, "rates": {"100 °C": {"prefactor_THz": 87.0, "log10_of_the_rate_per_second": {"r²SCAN": -1.9, "HSE06": -1.8, "DD-PBE0": -2.1, "HISS": -4.7, "HSE06, relaxed": -1.5}, "range_in_decades": 3.2, "H's_rate_over_D's": 2.6}, "250 °C": {"prefactor_THz": 44.0, "log10_of_the_rate_per_second": {"r²SCAN": 2.3, "HSE06": 2.4, "DD-PBE0": 2.2, "HISS": 0.3, "HSE06, relaxed": 2.6}, "range_in_decades": 2.3, "H's_rate_over_D's": 1.9}, "400 °C": {"prefactor_THz": 33.0, "log10_of_the_rate_per_second": {"r²SCAN": 4.7, "HSE06": 4.8, "DD-PBE0": 4.6, "HISS": 3.2, "HSE06, relaxed": 4.9}, "range_in_decades": 1.8, "H's_rate_over_D's": 1.7}}}]}], "note_on_the_runs": "A run of rough relaxations has up to four, with the time of all and the steps of the longest.", "run_times": ["rough r²SCAN relaxations of a search, in our DFT code, 10 runs (166 atoms): 359 to 1,469 s each on 4 vCPUs (AMD EPYC, Intel Xeon).", "rough r²SCAN bands, with their saddles and descents, in our DFT code, 38 runs (166 atoms): 334 to 10,101 s each on 4 vCPUs (AMD EPYC, Intel Xeon).", "r²SCAN saddle search and single point, in our DFT code, 6 runs (166 atoms): 456 to 1,689 s each on 8 vCPUs (AMD EPYC, Intel Xeon).", "single points in HSE06, DD-PBE0, HISS, with the search for lower states, in our DFT code, 10 runs (166 atoms): 46 to 156 s each on one H100.", "HSE06 saddle search and single point, in our DFT code, 5 runs (166 atoms): 39 to 76 s each on one H100.", "r²SCAN relaxation and single point, in our DFT code, 5 runs (166 atoms): 334 to 934 s each on 8 vCPUs (AMD EPYC, Intel Xeon).", "HSE06 relaxation and single point, in our DFT code, 5 runs (166 atoms): 26 to 35 s each on one H100.", "the whole cell's rough r²SCAN force constants, by finite differences, in our DFT code, 7 runs (166 atoms): 187 to 249 s each on one H100.", "single point with r²SCAN, then the RPA, in our DFT code, 4 runs (166 atoms): 339 to 345 s each on one H100.", "single points in r²SCAN, HSE06, DD-PBE0, HISS, with the search for lower states, in our DFT code, 2 runs (166 atoms): 48 to 50 s each on one H100."]}